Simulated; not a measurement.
{"formula": "CaMg2N2", "space_group": "P-3m1", "property": "point defect", "of": {"defect": "interstitial Mg"}, "method": {"name": "DD-RSH-CAM supercell at one k-point, with the atoms held where r²SCAN left them after a search in PBEsol, and corrected for its size", "program": "VASP 6.6.1, with our DFT code for the band gap and the permittivities, and pydefect 0.10.1 for the correction"}, "notes": ["Charges from +2 to 0 were calculated, in a supercell of 90 atoms whose images lie 10.6 Å apart. There, at one mean-value k-point, away from Γ, VASP relaxed six defect structures with PBEsol, and then, with r²SCAN, the best at each charge that the defect held. A relaxation stops, often at its first step in the second functional, once it is predicted to gain under 4 meV more in the first or 8 meV in the second, and that gain is counted. One that runs out of steps may have up to 50 meV left. The size correction (after Kumagai and Oba) uses a static permittivity of 13 to 21 by axis.", "Only its likeliest places were calculated, so a lower one may have been missed. Only the nearest neighbours are listed, so longer bonds may be left out.", "A shallow level's depth isn't the hybrid's own, since the model takes its mass and permittivity from the study in r²SCAN.", "The remaining notes are on the crystal's structure and ground state.", "The gap in r²SCAN is typically 20 to 30% too narrow, by our tests."], "caution": "Some of these results are doubtful; see the notes after them.", "structure": {"cell": {"a": 3.53, "c": 6.056}, "sites": [["Ca", "1a", 0, 0, 0], ["Mg", "2d", "1/3", "2/3", 0.3598], ["N", "2d", "1/3", "2/3", 0.7331]], "relaxed_in": "r²SCAN", "starting_structure": "a calculated one from the Materials Project"}, "values": {"host_band_gap_eV": 3.68, "stable_charges": [2, 1, 0], "further_charges_may_be_stable": true, "transition_levels": [{"charges": "+2/+1", "above_valence_band_eV": 3.62, "below_conduction_band_eV": 0.06, "kind": "shallow donor"}, {"charges": "+1/0", "above_valence_band_eV": 3.66, "below_conduction_band_eV": 0.01, "kind": "shallow donor"}]}, "ground_state": {"method": "r²SCAN", "program": "our DFT code", "energy_above_hull_meV_per_atom": 0, "magnetic_order": "none"}, "notes_on_the_results": {"notes": ["VASP then ran DD-RSH-CAM on two of the defect's structures and on the perfect cell, with the atoms held. Those are the states that were stable in r²SCAN or might become so, and the hybrid hasn't tested any other charge. The valence-band top is the perfect cell's highest level, moved by r²SCAN's step from its k-point to the true top, and the gap of 3.7 eV is DD-RSH-CAM's by our DFT code. DD-RSH-CAM's share of exact exchange falls from 100% at short range to 19% at long range, which is the inverse of the crystal's electronic permittivity, and is half way between at 0.4 Å.", "As the Fermi level rises through the gap, the defect's charge goes from +2 to +1, then 0. (+2/+1) is shallow: no deeper state of its electron was found, and a hydrogen-like model with a calculated band mass of 0.25 free-electron masses binds it by roughly 0.059 eV. (+1/0) is shallow: no deeper state of its electron was found, and a hydrogen-like model with a calculated band mass of 0.25 free-electron masses binds it by roughly 0.015 eV. No negative state was found to be stable in the gap.", "Counting from the valence-band top, the study from r²SCAN's energies, in HSE06's gap of 3.3 eV, has (+2/+1) shallow, about 0.059 eV from the conduction-band bottom by a hydrogen-like model; (+1/0) shallow, about 0.015 eV from the conduction-band bottom by a hydrogen-like model.", "At a charge of +2, it has 6 N at 2.33 Å and 6 Mg at 2.40 Å.", "In DD-RSH-CAM some of the charge is in a band at a charge of +1, so that state is left out.", "No run was made at a negative charge, since the search stops where PBEsol shows no level of the defect's own for more electrons, so such a state isn't ruled out.", "These further numbers aren't settled. A state at a charge of +1 isn't counted, since some of the charge is in a band. If it is counted, then by DD-RSH-CAM's own states, at +2 and +1, (+2/+1) lies 0.08 eV inside the conduction band. The energy of so spread an electron depends on the cell. At its one k-point, the perfect crystal's lowest empty level lies 0.81 eV above the conduction-band bottom, and the electron gains up to 0.33 eV by exchange with itself."], "on_the_method": {"known_error": "This sort of defect wasn't checked systematically, but donors' levels deeper than 0.1 eV were 0.4 eV from measured ones on average, and anion vacancies' 0.2 eV."}}, "run_times": {"this_property": ["Our DFT code, r²SCAN DFPT permittivity and Born charges with their ground state (5 atoms, 288 k-points, further k-points of its own for the field's response): 12 s on 4 vCPUs (AMD EPYC).", "Our DFT code, RPA@r²SCAN dielectric matrix at one q-point with its ground state (5 atoms, 9 k-points, 587 empty bands, 150 eV screening cutoff): 5 s on 4 vCPUs (AMD EPYC).", "Our DFT code, DD-RSH-CAM single point (5 atoms, 196 k-points): 7 s on 16 vCPUs (AMD EPYC).", "Our DFT code, DD-RSH-CAM's screened stand-in single point with band energies (5 atoms, 196 k-points, bands at 2 k-points): 41 s on 16 vCPUs (AMD EPYC).", "Our DFT code, r²SCAN single point (5 atoms, 196 k-points): 4 s on 4 vCPUs (AMD EPYC).", "Our DFT code, HSE06 single point with band energies (5 atoms, 196 k-points, bands at 2 k-points): 14 s on 16 vCPUs (AMD EPYC).", "Our DFT code, r²SCAN single point with band energies (5 atoms, 320 k-points, bands at 4 k-points): 5 s on 4 vCPUs (AMD EPYC).", "Our DFT code, r²SCAN DFPT Γ-point phonons, permittivity and Born charges with their ground state (5 atoms, 288 k-points, further k-points of its own for the field's response): 13 s on 16 vCPUs (AMD EPYC).", "pydefect, finite-size charge corrections, 7 runs: 2 to 3 s each on 4 vCPUs (AMD EPYC), summing to 19 s.", "Its runs, timed or not, include those on the perfect crystal, and the semilocal search for the defect's structures."]}}